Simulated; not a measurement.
{"series": "CHCO*, on the clean faces of conductors", "what_changes": "the face", "about": "These values are gathered from the members' own records, and the series may have further members that aren't given here. A pair of members is compared in the methods that have both. The methods disagree on it if two put it in opposite orders, each by more than any stated margin, and it's otherwise too close to tell if one is within that margin. Signs are counted likewise. A percentage is null where the mean size is within the margin. Agreement between methods doesn't show that they're right.", "quantities": [{"quantity": "the energy of 2 CH4(g) + H2O(g) → CHCO* + 4.5 H2(g), in eV", "methods_and_checks": ["Plane-wave PAW DFT. rev-vdW-DF2 made the structures and vibrations, from starts that learned potentials proposed, and r²SCAN+rVV10, optB88-vdW and RPBE are single points on those structures. optB88-vdW is close kin to rev-vdW-DF2, so their agreement shows little, and RPBE has no dispersion, so it binds large fragments too weakly. A star marks what is adsorbed. Each fragment is alone in its cell on a clean face, where a film that grows is crowded and rough. Energies are electronic, with no zero-point energy unless they say so. Against 9 binding energies of H, O and small molecules on Ru, Rh and Ir, derived from measurements, the mean absolute error was 0.33 eV (29% of the mean size) in rev-vdW-DF2, 0.49 (43%) in r²SCAN+rVV10, 0.33 (29%) in optB88-vdW and 0.29 (25%) in RPBE. In rev-vdW-DF2, all of them were too strong. RPBE's error is mostly that of NH₃ and two alkanes, which it binds too weakly or not at all. In rev-vdW-DF2, 7 differences between them of over 0.2 eV (0.61 on average) were 25% off, and 100% had the right sign. So rev-vdW-DF2 missed our pass mark (0.2 eV and 25%, with differences under 50% off and 85% right in sign). Trends between faces are barely tested. No measured case had a halogen, a precursor or a large ligand, or was on Mo or a compound."], "members": [{"member": "Co(0001)", "rev-vdW-DF2": 2.45, "r²SCAN+rVV10": 2.86, "optB88-vdW": 2.49, "RPBE": 3.52}, {"member": "Cu(111)", "rev-vdW-DF2": 3.58, "r²SCAN+rVV10": 3.78, "optB88-vdW": 3.49, "RPBE": 4.25}, {"member": "Ir(100)", "rev-vdW-DF2": 1.96, "r²SCAN+rVV10": 2.2, "optB88-vdW": 1.97, "RPBE": 2.81}, {"member": "Ir(111)", "rev-vdW-DF2": 2.29, "r²SCAN+rVV10": 2.55, "optB88-vdW": 2.28, "RPBE": 3.11}, {"member": "Ir(211)", "rev-vdW-DF2": 1.86, "r²SCAN+rVV10": 1.96, "optB88-vdW": 1.96, "RPBE": 2.96}, {"member": "Mo(110)", "rev-vdW-DF2": 1.17, "r²SCAN+rVV10": 1.38, "optB88-vdW": 1.19, "RPBE": 2.09}, {"member": "Mo(111)", "rev-vdW-DF2": 1.02, "r²SCAN+rVV10": 1.2, "optB88-vdW": 1.12, "RPBE": 2.11}, {"member": "Mo(321)", "rev-vdW-DF2": 0.94, "r²SCAN+rVV10": 1.14, "optB88-vdW": 1.0, "RPBE": 2.03}, {"member": "Pt(111)", "rev-vdW-DF2": 2.41, "r²SCAN+rVV10": 2.61, "optB88-vdW": 2.4, "RPBE": 3.24}, {"member": "Rh(100)", "rev-vdW-DF2": 2.15, "r²SCAN+rVV10": 2.38, "optB88-vdW": 2.15, "RPBE": 3.04}, {"member": "Rh(111)", "rev-vdW-DF2": 2.44, "r²SCAN+rVV10": 2.7, "optB88-vdW": 2.41, "RPBE": 3.26}, {"member": "Rh(211)", "rev-vdW-DF2": 1.91, "r²SCAN+rVV10": 2.02, "optB88-vdW": 1.96, "RPBE": 3.04}, {"member": "Ru(0001)", "rev-vdW-DF2": 2.04, "r²SCAN+rVV10": 2.25, "optB88-vdW": 2.13, "RPBE": 3.04}, {"member": "Ru(10-11)", "rev-vdW-DF2": 1.72, "r²SCAN+rVV10": 1.87, "optB88-vdW": 1.82, "RPBE": 2.85}, {"member": "Ru(10-15)", "rev-vdW-DF2": 1.77, "r²SCAN+rVV10": 1.94, "optB88-vdW": 1.81, "RPBE": 2.85}, {"member": "RuAl(110)", "rev-vdW-DF2": 2.34, "r²SCAN+rVV10": 2.56, "optB88-vdW": 2.35, "RPBE": 3.32}, {"member": "W(110)", "rev-vdW-DF2": 0.89, "r²SCAN+rVV10": 0.99, "optB88-vdW": 0.95, "RPBE": 1.8}], "agreement": {"margin": 0.05, "all methods but RPBE": {"on_each_member's_sign": {"agree": 17, "disagree": 0}, "on_each_pair's_order": {"agree": 123, "disagree": 0, "too_close_to_tell": 13}}, "all methods": {"on_each_member's_sign": {"agree": 17, "disagree": 0}, "on_each_pair's_order": {"agree": 117, "disagree": 4, "too_close_to_tell": 15}}, "r²SCAN+rVV10 against rev-vdW-DF2": {"on_each_member's_sign": {"agree": 17, "disagree": 0}, "on_each_pair's_order": {"agree": 125, "disagree": 0, "too_close_to_tell": 11}, "mean_difference": 0.203, "mean_absolute_difference_as_percent_of_the_mean_size": 10.5, "mean_absolute_difference_in_changes_between_members_as_percent_of_their_mean_size": 10.4}, "optB88-vdW against rev-vdW-DF2": {"on_each_member's_sign": {"agree": 17, "disagree": 0}, "on_each_pair's_order": {"agree": 125, "disagree": 0, "too_close_to_tell": 11}, "mean_difference": 0.0318, "mean_absolute_difference_as_percent_of_the_mean_size": 2.5, "mean_absolute_difference_in_changes_between_members_as_percent_of_their_mean_size": 7.9}, "RPBE against rev-vdW-DF2": {"on_each_member's_sign": {"agree": 17, "disagree": 0}, "on_each_pair's_order": {"agree": 119, "disagree": 3, "too_close_to_tell": 14}, "mean_difference": 0.964, "mean_absolute_difference_as_percent_of_the_mean_size": 49.7, "mean_absolute_difference_in_changes_between_members_as_percent_of_their_mean_size": 20.9}}}]}